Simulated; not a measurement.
{"material": "amorphous HfAl₂O₅", "defect": "As in place of Hf", "method": "These results are calculated by density functional theory, in the hybrid HSE06 unless a key names another functional. The film is modelled by 6 periodic cells, with no surface, which were chosen from 8 for a low energy and a wide gap. First the learned potential PET-MAD-S 1.6 quenched them from the melt at about 70 K/ps, with springs to keep hot anions from pairing. r²SCAN then aged each by keeping whichever of over 100 local disturbances lowered it, and r²SCAN+rVV10 relaxed it to zero stress. Plain r²SCAN then relaxed its atoms once more. Each site is a random Hf atom of a cell. The film only relaxes about the defect, and isn't melted or annealed with it, so an impurity that was there during growth may be bonded otherwise. Our plane-wave PAW DFT code relaxed each charge at fixed volume and spin, first in r²SCAN (500 eV) from distorted starts and from the neighbouring charges' structures, and then in HSE06 (450 eV) from the best of those, at the k-point (¼, ¼, ¼), with Γ too for the band edges. Spin–orbit coupling and zero-point motion are left out. Charged cells have Kumagai and Oba's correction, and vertical levels that of Gake et al., both in our own code, with the film's dielectric constants from perturbation theory in r²SCAN, at Γ in one to three of its cells.", "known_error": "In our tests, mostly on vacancies, H and main-group guests in oxides and nitrides, a site's thermodynamic level in HSE06 moved by 0.05 eV in VASP at the same structures (root mean square), by 0.2 in a cell four times as large, and by 0.2 with 60% more starts, which moved a mean of six sites by 0.1. Most hardly moved, and a few by 1 eV or more. Those starts moved HSE06's vertical levels by 0.4 eV, and formation energies in both HSE06 and r²SCAN by 0.2, apart from two sites in Si₃N₄. Where we compared them, HSE06's gaps of such cells lay from about 1.5 eV under measured ones (SiO₂ and AlN) to about 1 over (Nb₂O₅), so whether a level near an edge is in a real film's gap isn't settled.", "check_against_measurements": "In HSE06, eleven vertical levels in amorphous oxides were 0.9 eV from measured absorption, photoemission and detrapping energies (root mean square), which misses our bar of 0.6, though an absorption also has the attraction that these leave out. The error in a change was 1.2 eV, against 2.1 for predicting none. HSE06's thermodynamic levels in two silicate glasses failed against redox potentials in melts: under 80% of pairs were in order, and changes were worse than predicting none. A melt compensates each charge and these cells don't, and the errors follow the defect's charge, by about 1 eV for each unit.", "definitions": "A level is the Fermi level at which two relaxed charges are equal in energy, whatever barrier lies between them. A vertical level keeps the atoms of its first charge, and has no attraction between electron and hole. Each method's edges are its own highest filled and lowest empty levels of the same cell with nothing added. They can be tail states, and they and the film's own traps can lie on the miscoordinated atoms that a fast quench leaves. U is the level at which a charge gains an electron less that at which it loses one. It is given only at sites where every carrier is on or beside the defect, and the spin on the As changes in both steps with no bond between anions made or broken, so its mean needn't be the difference of the mean levels. A carrier counts as spread if under about half of it lies in a sphere of 15 atoms' volume. So small a cell can't hold a shallow, hydrogen-like state. A state with no unpaired electron is spin-restricted. Each method has its own state of each charge, which is the lowest that it found, except that one with a spread carrier has to be 0.7 eV lower to count, and one with a carrier trapped elsewhere 0.5 eV. Charges that weren't tried can be lower, as the film itself can trap further carriers. A bond is any contact within 0.45 Å of the covalent radii's sum that no third atom bridges at over 80°. Formation energies have the Fermi level at the method's own valence edge, and exchange atoms with black As and hcp Hf. They leave out what the glass itself gained, where undoing the defect shows a gain. If the As held all the change, its formal valence would be the charge plus 4. An atom's spin or share is that in its Voronoi cell.", "charges_tried": ["+1", "0", "−1"], "site": "5 of 6", "place_angstrom": [8.48, 2.88, 8.6], "bonds_of_the_Hf_that_was_there_in_r2scan": "O at 1.90, O at 2.04, O at 2.04, O at 2.13, O at 2.15, O at 2.65 Å", "the_host_cells_atoms_by_number_of_bonds_in_r2scan": {"Al": {"4": 15, "5": 12, "6": 1}, "Hf": {"5": 1, "6": 10, "7": 3}, "O": {"2": 6, "3": 56, "4": 8}}, "structure_before_relaxing_made_from_the_r2scan_host": {"lattice_angstrom": [[10.618, 0.159, -0.004], [0.159, 11.308, 0.23], [-0.005, 0.229, 10.898]], "positions_angstrom": {"Al1": [0.99, 9.96, 5.15], "Al2": [2.52, 11.26, 3.13], "Al3": [4.6, 9.72, 4.42], "Al4": [9.24, 10.96, 9.61], "Al5": [4.25, 2.27, 3.97], "Al6": [3.45, 5.4, 7.94], "Al7": [0.37, 10.29, 1.71], "Al8": [7.95, 9.86, 1.03], "Al9": [1.33, 5.86, 6.26], "Al10": [2.02, 4.98, 10.68], "Al11": [8.77, 0.58, 6.3], "Al12": [4.76, 6.37, 10.6], "Al13": [8.96, 1.45, 0.62], "Al14": [5.3, 5.09, 2.77], "Al15": [1.32, 0.73, 10.4], "Al16": [6.18, 1.04, 2.01], "Al17": [0.28, 8.64, 10.12], "Al18": [4.34, 3.21, 1.13], "Al19": [1.11, 1.17, 5.49], "Al20": [1.08, 3.37, 8.15], "Al21": [9.32, 8.65, 3.55], "Al22": [3.36, 9.65, 9.55], "Al23": [10.14, 5.83, 8.77], "Al24": [3.46, 7.29, 4.1], "Al25": [6.49, 0.38, 4.96], "Al26": [2.28, 7.64, 0.85], "Al27": [2.99, 8.5, 6.92], "Al28": [2.62, 1.19, 8.22], "Hf29": [7.99, 7.47, 10.2], "Hf30": [9.93, 8.75, 7.07], "Hf31": [6.82, 5.94, 7.63], "Hf32": [9.13, 1.92, 3.62], "Hf33": [6.51, 9.34, 7.4], "Hf34": [1.32, 2.82, 2.35], "Hf35": [6.52, 7.05, 4.59], "Hf36": [5.72, 0.67, 9.84], "Hf37": [5.57, 2.73, 7.17], "Hf38": [5.12, 9.12, 1.51], "Hf39": [1.18, 5.87, 3.1], "Hf40": [9.1, 4.32, 5.71], "Hf41": [8.8, 5.41, 2.33], "O42": [9.84, 7.03, 2.91], "O43": [-0.4, 8.75, 5.03], "O44": [10.76, 5.18, 5.09], "O45": [4.16, 9.29, 8.01], "O46": [4.97, 4.94, 0.99], "O47": [6.89, 5.74, 3.03], "O48": [3.45, 5.52, 9.72], "O49": [10.42, 11.64, 10.9], "O50": [6.49, 10.65, 1.79], "O51": [8.18, 5.79, 0.59], "O52": [8.33, 10.14, 6.82], "O53": [2.52, 7.51, 2.63], "O54": [5.89, 7.5, 6.52], "O55": [1.64, 2.17, 9.41], "O56": [6.76, 1.24, 6.45], "O57": [10.59, 6.75, 7.27], "O58": [5.05, 4.78, 7.62], "O59": [10.23, 1.65, 1.87], "O60": [4.64, 5.96, 4.13], "O61": [2.31, 4.28, 3.22], "O62": [3.49, 8.68, 5.24], "O63": [6.07, 6.77, 9.51], "O64": [2.81, 6.82, 7.22], "O65": [4.97, 3.37, 2.82], "O66": [10.62, 11.42, 5.97], "O67": [7.7, 8.43, 4.06], "O68": [5.77, 10.23, 5.6], "O69": [8.99, 0.97, 8.14], "O70": [7.84, 5.96, 5.76], "O71": [7.95, 7.96, 8.06], "O72": [8.13, 0.37, 4.42], "O73": [9.1, 2.97, 10.39], "O74": [4.14, 7.57, 0.55], "O75": [10.39, 9.83, 8.73], "O76": [0.83, 8.78, 0.91], "O77": [2.26, -0.05, 4.84], "O78": [2.14, 8.4, 9.92], "O79": [8.38, 5.52, 8.87], "O80": [8.55, 3.84, 3.77], "O81": [9.14, 2.3, 5.74], "O82": [1.06, 10.2, 3.36], "O83": [5.16, 8.28, 3.45], "O84": [6.88, 8.38, 0.8], "O85": [0.81, 4.68, 9.48], "O86": [9.29, 9.92, 2.24], "O87": [1.63, 1.9, 6.98], "O88": [1.64, 6.0, 0.91], "O89": [4.33, 1.43, 8.38], "O90": [7.76, 1.75, 1.97], "O91": [5.18, 1.71, 0.68], "O92": [10.57, 4.48, 2.12], "O93": [4.48, 10.43, 10.74], "O94": [1.75, 0.12, 1.15], "O95": [4.0, 10.35, 2.89], "O96": [7.82, 0.41, 10.65], "O97": [10.08, 7.26, 9.83], "O98": [0.55, 2.11, 4.11], "O99": [2.31, 11.07, 9.36], "O100": [10.04, 3.94, 7.63], "O101": [2.12, 4.47, 7.22], "O102": [8.93, 9.39, 10.57], "O103": [7.35, 3.9, 7.08], "O104": [2.63, 3.32, 0.68], "O105": [5.53, 1.03, 3.66], "O106": [4.38, 2.61, 5.63], "O107": [2.01, 6.57, 4.81], "O108": [2.95, 1.66, 2.95], "O109": [6.58, 10.49, 9.0], "O110": [6.56, 2.34, 9.05], "O111": [1.36, 9.09, 6.71], "As112": [8.48, 2.88, 8.6]}}, "gap_in_hse06_ev": 5.74, "gap_in_r2scan_ev": 4.64, "levels": [{"charges": "+1/0", "above_valence_edge_in_hse06_ev": 3.59, "below_conduction_edge_in_hse06_ev": 2.15, "above_valence_edge_in_r2scan_ev": 2.57}, {"charges": "0/−1", "above_valence_edge_in_hse06_ev": 2.16, "below_conduction_edge_in_hse06_ev": 3.58, "above_valence_edge_in_r2scan_ev": 1.4}, {"charges": "+1/−1", "above_valence_edge_in_hse06_ev": 2.88, "below_conduction_edge_in_hse06_ev": 2.86, "above_valence_edge_in_r2scan_ev": 1.99}], "vertical_levels": [{"from_charge": "+1", "to_charge": "0", "above_valence_edge_in_hse06_ev": 5.84, "below_conduction_edge_in_hse06_ev": -0.09, "notes_on_hse06": ["Here it lies within the conduction band."]}, {"from_charge": "0", "to_charge": "+1", "above_valence_edge_in_hse06_ev": 0.88, "below_conduction_edge_in_hse06_ev": 4.86}, {"from_charge": "0", "to_charge": "−1", "above_valence_edge_in_hse06_ev": 3.95, "below_conduction_edge_in_hse06_ev": 1.79}, {"from_charge": "−1", "to_charge": "0", "above_valence_edge_in_hse06_ev": 0.76, "below_conduction_edge_in_hse06_ev": 4.98}], "u_by_charge_in_hse06_ev": {"0": -1.43}, "states_in_hse06": [{"charge": "+1", "unpaired_electrons": 0, "lowest_of_the_charges_tried_at_fermi_levels": "below 2.88 eV", "formation_energy_in_r2scan_ev": 5.65, "correction_included_in_hse06_ev": -0.06, "bonds_of_the_added_As": "O at 1.68, O at 1.77, O at 1.79, O at 1.83, O at 1.84 Å", "unpaired_electrons_tried_in_either_method": [0], "starts": {"HSE06": 1, "r²SCAN": 7}, "largest_force_ev_per_angstrom": 0.014, "relaxed_positions_of_atoms_that_moved_over_0.15_angstrom": {"Al23": [10.16, 5.98, 8.87], "Hf39": [1.19, 5.9, 2.94], "Hf40": [9.04, 4.19, 5.78], "O44": [10.72, 4.99, 5.41], "O50": [6.43, 10.73, 1.64], "O59": [10.19, 1.87, 1.71], "O67": [7.77, 8.3, 4.2], "O70": [7.64, 5.72, 5.83], "O73": [8.95, 2.94, 10.13], "O79": [8.44, 5.68, 8.87], "O81": [9.15, 2.21, 5.61], "O98": [0.54, 1.97, 4.03], "O100": [9.87, 3.52, 7.77], "O103": [7.52, 3.67, 7.36], "O107": [1.85, 6.54, 4.77], "O110": [6.73, 2.18, 9.0], "As112": [8.43, 2.68, 8.55]}}, {"charge": "0", "unpaired_electrons": 1, "carriers": "on or beside the defect", "formation_energy_in_r2scan_ev": 8.22, "bonds_of_the_added_As": "O at 1.71, O at 1.78, O at 1.83, O at 2.22 Å", "atoms_with_most_spin": [{"atom": "As112", "spin": 0.35}, {"atom": "O103", "spin": 0.22, "from_the_added_atom_angstrom": 2.2, "bonds": "Hf at 2.10, Hf at 2.20, As at 2.22, Hf at 2.25 Å"}, {"atom": "O100", "spin": 0.11, "from_the_added_atom_angstrom": 2.5, "bonds": "Al at 1.77, Al at 2.03, Hf at 2.10 Å"}], "unpaired_electrons_tried_in_either_method": [1], "starts": {"HSE06": 1, "r²SCAN": 11}, "largest_force_ev_per_angstrom": 0.031, "relaxed_positions_of_atoms_that_moved_over_0.15_angstrom": {"O59": [10.22, 1.8, 1.76], "O73": [9.02, 2.85, 10.19], "As112": [8.36, 2.65, 8.64]}}, {"charge": "−1", "unpaired_electrons": 0, "carriers": "on or beside the defect", "lowest_of_the_charges_tried_at_fermi_levels": "above 2.88 eV", "formation_energy_in_r2scan_ev": 9.62, "correction_included_in_hse06_ev": 0.29, "bonds_of_the_added_As": "O at 1.72, O at 1.84, O at 1.89 Å", "unpaired_electrons_tried_in_either_method": [0, 2], "starts": {"HSE06": 1, "r²SCAN": 17}, "largest_force_ev_per_angstrom": 0.025, "relaxed_positions_of_atoms_that_moved_over_0.15_angstrom": {"O70": [7.95, 6.12, 5.76], "O73": [9.03, 2.76, 10.29], "O100": [10.2, 4.26, 7.48], "O103": [7.17, 4.04, 6.73], "As112": [8.43, 2.63, 8.69]}}]}